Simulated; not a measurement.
{"property": "core-level binding energies and their shifts (XPS)", "surface": "bare Al(111)", "species": "O3 (ozone), after a reaction on the surface. It is split into 3 × O (bonded to the surface's Al). Within the adsorbate 2 O–O bonds opened.", "structure_from": "r²SCAN+rVV10 in our DFT code relaxed it, after a search with a learned potential. That search was for the whole adsorbate and met this product on the way, so other products may lie lower, and the barrier to it wasn't calculated. In that functional it lies at -16.36 eV from the clean slab and the free adsorbate.", "series": ["Core levels of the products of the adsorption of oxidants on bare Al(111), changing the oxidant", "Core levels of the products of the adsorption of O3 on the close-packed faces of bare metals, changing the metal"], "slab": "The slab was cut from the bulk crystal, with 4 atomic layers. The lowest 2 are held at the bulk's places. Here its cell has 64 Al and 3 O in all, on 1.10 nm², which makes 0.91 of the added species per nm².", "definition": "A binding energy is the energy that takes one electron out of that atom's core shell, with the other electrons relaxed and the nuclei held, as in the main line of an X-ray photoelectron spectrum (XPS). It counts from the Fermi level. For a shift from a gas, the clean face's work function is added. A shift is this line less the other, so that a positive one is a higher binding energy. Its initial-state part is the change in the depth of the shell's Kohn–Sham level without a hole, and its final-state part is the rest, which is negative where the hole is better screened. Satellites, multiplets and vibrations are left out.", "method": "Plane-wave PAW DFT in VASP 6.6.1, in r²SCAN, RPBE and PBEsol, all on that one structure, with a cutoff of 450 eV, real-space projectors, Gaussian smearing of 0.15 eV, a Γ-centred 3×3 mesh, and the Coulomb kernel cut off across the vacuum. The PAW files are Al_GW and O. Each energy is the difference of two self-consistent total energies, with and without the hole (ΔSCF). The hole is spherical and has no spin, and the rest of the core is frozen. The runs have no spin. The electron goes to the Fermi level. Our own classical correction, for a charge and its mirror image with the calculated dipole, takes out the repulsion of the hole's periodic images. Charges are Bader's, from critic2, and count the hole's own. They're only a rough guide to a shift, since a hole makes its atom's basin swell, and the border between two atoms of one element moves easily. So a species' gain of Bader electrons overstates what the hole draws from the slab, most of all where its atom is bonded to the surface. A bond here is a distance within about 0.4 Å of the sum of two covalent radii.", "scale": "The calculation gives only differences, so each functional is made to match one measured line of each element, which no shift depends on: O 1s at 539.9 eV in H2O gas (as given by Ozaki et al., 2016); Al 2p3/2 at 72.7 eV from the Fermi level in aluminium (as given by Preobrajenski et al., 2021).", "known_errors": "Our lab check was on faces of metals, clean and with atoms or small molecules. r²SCAN missed 19 measured shifts of the substrate's own top atoms by 0.07 eV on average, or 20% of their mean size (RPBE by 0.06 eV and PBEsol by 0.06 eV), and by 0.1 at most, and had the right sign in 15 of the 15 of 0.2 eV or more. It missed 34 binding energies by 0.20 eV on average, or 0.05% (RPBE by 0.26 eV and PBEsol by 0.27 eV), and by 0.7 at most. In a change of those from one species or surface to another it missed by 0.29 eV, or 23% of the changes' mean size. That met our own marks. It had no case like this one, with such a species on this sort of substrate, so these values' errors may be larger. On the molecules by which we chose the PAW files, r²SCAN's shifts differed on average from those of all-electron PySCF, whose whole core relaxes, by 0.03 eV for O (2%; 8 molecules; 0.05 eV in the final-state part alone) and 0.15 eV for Al (6%; 6 molecules; 0.09 eV in the final-state part alone). In tests on Al, Cu or Ru, a line moved by 0.02 eV on average and 0.07 at most with the holes twice as far apart, at the same coverage (6 holes, in PBEsol); by 0.01 eV on average and 0.02 at most with a finer k-mesh (6 holes, in PBEsol); by 0.04 eV on average and 0.14 at most with a cutoff of 600 eV and exact projectors (6 holes, in r²SCAN). At the top of a tall species the holes' distance moved one by 0.11 eV. No thicker slab of a metal was tested. No shift of a surface species from a free molecule was checked against measurements, and such a one also has the error of the face's vacuum level. The lines are for this coverage, and include the field of the species in the other cells. In three PBEsol tests outside metals, a quarter of the coverage moved a line by 0.14 to 0.37 eV, or 14 to 27% of the species' change to the vacuum level. A line also depends on its structure: bonds 0.02 Å shorter moved one molecule's Hf 4f by 0.22 eV.", "substrate": {"about": "Its own lines are of a hole in a supercell of 64 atoms of the bulk crystal, at the slab's calculated lattice. The scales' crystals have lattices of their own, so even a pure metal's line can differ a little from the one that sets its scale.", "binding_energy_eV": {"Al 2p3/2": {"r²SCAN": 72.65, "RPBE": 72.64, "PBEsol": 72.64}}, "clean_face's_work_function_eV": {"r²SCAN": 4.07, "RPBE": 3.97, "PBEsol": 4.1}, "work_function_with_the_species_in_r²SCAN_eV": 4.01}, "lines": [{"line": "O 1s", "atom": "O1", "which_is": "O, bonded to 3 Al of the surface", "atoms_like_it_with_itself": 3, "bond_lengths_ang": {"surface Al": [1.82, 1.82, 1.83]}, "height_over_the_clean_face's_outermost_heavy_atom_ang": 0.8, "binding_energy_eV": {"r²SCAN": 531.13, "RPBE": 531.04, "PBEsol": 531.25}, "shifts": [{"from": "free O3's O bonded to O", "eV": {"r²SCAN": -6.55, "RPBE": -6.57, "PBEsol": -6.43}, "initial-state_part_in_r²SCAN_eV": -2.89, "final-state_part_in_r²SCAN_eV": -3.66}], "in_r²SCAN": {"bader_charge_without_and_with_the_hole_e": [-1.75, -1.05], "species'_gain_of_bader_electrons_with_the_hole": 0.34, "correction_for_the_hole's_images_already_included_eV": 0.0}}, {"line": "Al 2p3/2", "atom": "Al2", "which_is": "surface Al bonded to 7 Al, and to 2 O of the species", "atoms_like_it_with_itself": 2, "bond_lengths_ang": {"Al": "2.75 to 2.99", "species O": [1.82, 1.82]}, "height_over_the_clean_face's_outermost_heavy_atom_ang": 0.1, "binding_energy_eV": {"r²SCAN": 73.57, "RPBE": 73.55, "PBEsol": 73.52}, "shifts": [{"from": "the substrate's own line", "eV": {"r²SCAN": 0.92, "RPBE": 0.9, "PBEsol": 0.87}, "initial-state_part_in_r²SCAN_eV": 0.51, "final-state_part_in_r²SCAN_eV": 0.41}], "in_r²SCAN": {"bader_charge_without_and_with_the_hole_e": [1.35, 0.44], "correction_for_the_hole's_images_already_included_eV": 0.0}}, {"line": "Al 2p3/2", "atom": "Al3", "which_is": "surface Al bonded to 6 Al, and to 2 O of the species", "atoms_like_it_with_itself": 1, "bond_lengths_ang": {"Al": [2.75, 2.75, 2.87, 2.88, 2.91, 2.91], "species O": [1.82, 1.82]}, "height_over_the_clean_face's_outermost_heavy_atom_ang": 0.2, "binding_energy_eV": {"r²SCAN": 73.58, "RPBE": 73.56, "PBEsol": 73.53}, "shifts": [{"from": "the substrate's own line", "eV": {"r²SCAN": 0.93, "RPBE": 0.92, "PBEsol": 0.89}, "initial-state_part_in_r²SCAN_eV": 0.52, "final-state_part_in_r²SCAN_eV": 0.41}], "in_r²SCAN": {"bader_charge_without_and_with_the_hole_e": [1.35, 0.47], "correction_for_the_hole's_images_already_included_eV": 0.0}}, {"line": "Al 2p3/2", "atom": "Al4", "which_is": "surface Al bonded to 9 Al, and to O of the species", "atoms_like_it_with_itself": 3, "bond_lengths_ang": {"Al": "2.77 to 2.88", "species O": [1.83]}, "height_over_the_clean_face's_outermost_heavy_atom_ang": 0.1, "binding_energy_eV": {"r²SCAN": 73.15, "RPBE": 73.13, "PBEsol": 73.13}, "shifts": [{"from": "the substrate's own line", "eV": {"r²SCAN": 0.5, "RPBE": 0.49, "PBEsol": 0.49}, "initial-state_part_in_r²SCAN_eV": 0.4, "final-state_part_in_r²SCAN_eV": 0.1}], "in_r²SCAN": {"bader_charge_without_and_with_the_hole_e": [0.69, -0.51], "correction_for_the_hole's_images_already_included_eV": 0.0}}], "agreement_of_the_functionals": {"shifts_whose_sign_they_agree_on": 4, "shifts_whose_sign_they_disagree_on": 0, "their_mean_span": "0.06 eV, or 3% of the shifts' mean size"}, "clean_face's_top_atoms'_binding_energies_in_r²SCAN_eV": ["Al bonded to 9 Al, 0.0 Å deep: 72.58", "Al bonded to 12 Al, 2.3 Å deep: 72.63"], "structure": {"about": "In Å, with z along the outward normal. The atoms with lines are numbered, and the rest of the species and the slab's nearest atoms follow.", "cell_ang": [[11.281, 0.0, 0.0], [-5.641, 9.77, 0.0], [0.0, 0.0, 18.0]], "atoms": ["O1 0.00 0.00 0.00", "Al2 0.00 3.39 -0.65", "Al3 1.54 0.75 -0.61", "Al4 -2.87 3.30 -0.73", "O 1.42 2.46 0.00", "O -1.41 2.45 0.00", "Al -1.52 0.76 -0.66", "Al 2.88 3.29 -0.73", "Al 0.01 -1.68 -0.73", "Al 1.41 5.76 -0.82", "Al 4.28 0.81 -0.78", "Al 2.86 -1.66 -0.78", "Al -5.64 3.27 -0.72", "Al -4.24 5.70 -0.72", "Al -1.43 5.76 -0.81", "Al -4.25 4.09 -3.07", "Al -4.28 0.81 -0.81", "Al 1.39 4.08 -3.07", "Al -2.85 1.65 -3.08", "Al -1.44 4.09 -3.08", "Al 2.83 1.62 -3.07", "Al 1.43 -0.80 -3.07", "Al -0.01 1.65 -3.09", "Al 2.78 8.13 -0.82", "Al -1.42 -0.79 -3.07"]}, "run_times": ["the ground state of a slab in VASP, in PBEsol and then RPBE and then r²SCAN (67 atoms): 422 s on 16 vCPUs (AMD EPYC).", "a core hole of a slab in VASP, in PBEsol and then RPBE and then r²SCAN, 4 runs (67 atoms): 315 to 469 s each on 16 vCPUs (AMD EPYC, Intel Xeon)."]}